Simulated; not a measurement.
{"formula": "Bi2MoO6", "space_group": "Cmce", "property": "spin–orbit splittings at the band edges", "method": {"name": "r²SCAN with spin–orbit coupling", "program": "dft", "known_error": "In our tests on 11 semiconductors with no atom heavier than tellurium, r²SCAN's split-off energies were typically 5% under the measured ones (in Carrier and Wei, arXiv:cond-mat/0403409), while its gaps are usually too narrow, and its spin splittings have had only one test against measurement (Sakano et al., arXiv:1205.3005)."}, "notes": ["The bands, and so the gap, were made self-consistent with spin–orbit coupling, with no atom moved.", "The crystal has an inversion, which with time reversal keeps every level twofold, so no band's spins are split.", "Coordinates of k are in the reciprocal axes of the conventional cell.", "The remaining notes are on the crystal's structure and ground state.", "A real form can lie above another if it is made at high pressure or temperature. DFT can also misrank two forms, as r²SCAN puts rutile above anatase, and hcp Co above bcc.", "The ground state's two gaps alone don't show whether spin–orbit coupling has inverted the bands."], "caution": "Some of these results are doubtful; see the notes after them.", "structure": {"cell": {"a": 5.374, "b": 16.633, "c": 5.387}, "sites": [["Bi", "8f", 0, 0.1726, 0.4769], ["Mo", "4a", 0, 0, 0], ["O", "8e", 0.25, 0.2499, 0.25], ["O", "8e", 0.25, 0.4813, 0.25], ["O", "8f", 0, 0.1099, 0.0767]], "relaxed_in": "r²SCAN", "starting_structure": "a calculated one from the Materials Project"}, "values": {"r²SCAN_gap_without_the_coupling_eV": 0.45, "r²SCAN_gap_with_the_coupling_eV": 0.48, "valence_top_at": "near k = (0.5, 0, 0.38)", "conduction_bottom_at": "Γ", "valence_spin_splitting_meV": 0, "valence_spin_splitting_coefficient_α_eV_Å": 0, "conduction_spin_splitting_meV": 0, "conduction_spin_splitting_coefficient_α_eV_Å": 0}, "measured": ["Measured on Bi2MoO6 (orthorhombic Aurivillius, Pca21): band gap 2.54 eV (powder, UV-vis diffuse reflectance).", "Measured on Bi2MoO6 (Pca21): band gap 2.7 eV (approximate value).", "Measured on Bi2MoO6 (Pca21): optical gap 2.72 eV (direct transition assumed, diffuse reflectance Tauc plot)."], "ground_state": {"method": "r²SCAN", "program": "dft", "energy_above_hull_meV_per_atom": 59, "magnetic_order": "none"}, "notes_on_the_results": {"notes": ["In so narrow a gap the coupling may have inverted the bands, which this calculation doesn't check.", "Without the coupling, neither edge is a threefold level that lies clear of the other bands, so no split-off energy is given.", "The remaining notes are on the crystal's structure and ground state.", "The crystal lies 59 meV per atom above another structure of this formula, a measured one (COD 9011351) in space group Pca2_1.", "In r²SCAN, a gap as narrow as this crystal's is often half the real one, or less."]}, "run_times": {"this_property": ["r²SCAN+SOC single point with band energies (18 atoms, 75 k-points, with a search for the band edges): 4.4 min on 16 vCPUs (AMD EPYC)."]}}